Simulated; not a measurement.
{"formula": "Zr2FeGa8", "space_group": "P4/mmm", "property": "relaxed structure and formation energy", "method": {"name": "r²SCAN", "program": "dft", "known_error": "On magnetic metals in our tests, it missed measured formation enthalpies by 0.08 eV per atom and volumes by 2% on average. Its competing phases and elements may have used any of our builds. Put on one zero, their energies agreed within 0.13 meV per atom in nine of ten, but about one magnetic run in fifty ended in another state."}, "notes": ["A learned potential took the relaxation's first steps, and DFT finished it. No distortion of lower symmetry was looked for, except any that an order of spins or orbitals brings, so the crystal may be unstable against one.", "The hull is built from a list of measured and predicted phases of these elements, in the same method. Most of those were relaxed by a learned potential and then loosely by DFT, which in a few left the potential's cell as it was.", "In our tests the cohesive energies of 22 transition metals missed by 0.4 eV per atom on average, and a compound carries its elements' errors in proportion.", "The states at the Fermi level are averaged over about 0.1 eV.", "A label such as Ga1 counts that element's sites, in the structure's order.", "The formation energy is relative to ω-Zr (lower in r²SCAN than its usual form), ferromagnetic bcc Fe and α-Ga.", "Our list of phases has no other structure of this formula, so none was compared.", "r²SCAN puts the magnetic metals Cr, Fe and Co too low in energy beside many of their compounds, so one that has been made can seem unstable, most of all where that element is among its competing phases. In our tests, the formation energies of CoSb, Co₂P, Zr₂Co, HfCo₂, FeGe, FeSi and Cr₃Si lay about 0.1 to 0.2 eV per atom above measured ones, but those of Pt's alloys with Cr or Fe (CrPt₃, FePt, FePt₃ and Fe₃Pt) lay about as far below.", "r²SCAN can give a metal moments that are too large, or that the real one lacks, and can choose the wrong order."], "values": {"formation_energy_eV_per_atom": -0.391, "energy_above_hull_meV_per_atom": 19, "cohesive_energy_eV_per_atom": 3.91, "band_gap_eV": 0.0, "states_at_fermi_level_per_eV_per_atom": 0.46, "unenhanced_sommerfeld_coefficient_mJ_per_K2_per_mol_of_atoms": 1.08, "density_g_per_cm3": 7.3, "volume_Å3_per_atom": 16.46, "magnetic_order": "antiferromagnetic", "kind_of_order_is_decided_in_this_method": true, "net_moment_μB_per_formula_unit": 0.0, "dimensions_of_bonding": 3, "is_polar": false, "nearest_neighbours_Å": {"Fe–Ga": 2.43, "Ga–Ga": 2.61, "Zr–Ga": 2.88}, "neighbours": {"Zr": "12 Ga (4 at 2.88, 4 at 2.89 and 4 at 2.91 Å) and 1 Fe at 3.37 Å", "Fe": "8 Ga at 2.43 Å and 2 Zr at 3.37 Å", "Ga1": "4 Zr at 2.88 Å and 8 Ga (4 at 2.89 and 4 at 2.90 Å) [cuboctahedron]", "Ga2": "8 Ga (4 at 2.89 and 4 at 2.90 Å) and 4 Zr at 2.89 Å [cuboctahedron]", "Ga3": "2 Fe at 2.43 Å, 7 Ga (1 at 2.61 and 6 at 2.89 Å) and 2 Zr at 2.91 Å"}, "lowest_mixture_of_other_formulas": [{"formula": "ZrGa3", "space_group": "I4/mmm", "share_of_atoms": 0.703, "formation_energy_eV_per_atom": -0.521, "structure_is_from": "the Materials Project"}, {"formula": "FeGa3", "space_group": "P4_2/mnm", "share_of_atoms": 0.218, "formation_energy_eV_per_atom": -0.103, "structure_is_from": "the Materials Project"}, {"formula": "ZrFe6Ga6", "space_group": "Immm", "share_of_atoms": 0.079, "formation_energy_eV_per_atom": -0.272, "structure_is_from": "the Materials Project"}], "energy_above_that_mixture_meV_per_atom": 19}, "structure": {"cell": {"a": 4.093, "c": 10.806}, "sites": [["Zr", "2g", 0, 0, 0.3118], ["Fe", "1a", 0, 0, 0], ["Ga", "2e", 0, 0.5, 0.5], ["Ga", "2h", 0.5, 0.5, 0.3095], ["Ga", "4i", 0, 0.5, 0.1208]], "relaxed_in": "r²SCAN", "before_relaxation": {"source": "a calculated one, made by putting other elements into a structure from the Materials Project or the Crystallography Open Database and relaxing it with the learned potential PET-OMat", "space_group": "P4/mmm", "cell": {"a": 4.137, "c": 10.784}, "sites": [["Zr", "2g", 0, 0, 0.3095], ["Fe", "1a", 0, 0, 0], ["Ga", "2e", 0, 0.5, 0.5], ["Ga", "2h", 0.5, 0.5, 0.3081], ["Ga", "4i", 0, 0.5, 0.1199]]}}, "notes_on_the_results": {"notes": ["The relaxed crystal is itself among the listed phases, one from Alexandria."]}, "run_times": {"relaxation_and_ground_state": ["r²SCAN single point, 5 runs (11 atoms): from 10 s (256 k-points, light settings) to 17 s (256 k-points, spin-polarised, light settings) on 4 vCPUs (AMD EPYC), summing to 70 s.", "r²SCAN single point, 6 runs (spin-polarised): from 16 s to 21 s (both of those: 22 atoms, 128 k-points, light settings) on 16 vCPUs, summing to 1.8 min.", "r²SCAN relaxation, 5 runs: from 9 s (11 atoms, 200 k-points, 5 steps) to 23 s (22 atoms, 100 k-points, spin-polarised, 6 steps) on 16 vCPUs (AMD EPYC), summing to 75 s.", "r²SCAN single point with band energies (22 atoms, 243 k-points, bands at 65 k-points, spin-polarised): 41 s on 16 vCPUs (AMD EPYC).", "Together these used 64 vCPU-minutes."]}}